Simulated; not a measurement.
{"material": "LaNi4B", "space_group": "P6/mmm (191)", "method": "Plane-wave PAW DFT in our DFT code, on a perfect, fully ordered crystal, which may really be disordered, or stable only at another pressure or temperature. The main method, r²SCAN, relaxed it at 0 K within its space group, and searched its primitive cell for a lower electronic or magnetic state. Its Fermi surface is in r²SCAN, PBEsol, LAK (the meta-GGA of Lebeda, Aschebrock and Kümmel), HSE06 and r²SCAN with spin–orbit coupling, all from that structure and any moments, with no further search. Spin–orbit coupling is left out unless it's named. The interpolated bands were cut into sheets at a row of energies, for a thermal mean at 295 K, and Chambers's formula was summed over the electrons' semiclassical orbits on them, without magnetic breakdown. Except in any section on phonons, the scattering isn't calculated. Every state is assumed to have either the same mean free path λ or the same relaxation time, whose size then cancels from the weak-field Hall coefficient. In r²SCAN, PBEsol, LAK and r²SCAN with spin–orbit coupling the sheets are the program's coarser ones, since the run with the usual ones failed. The Hall tensors for assumed scattering in r²SCAN, PBEsol, LAK and r²SCAN with spin–orbit coupling, at 295 K, and any bands' parts of them, come instead from further runs, in which our own code summed the weak-field limit of Chambers's formula over the sheets' triangles, with no orbits. Those sheets were cut at the usual accuracy.", "definitions": "The Hall tensor R is that of E = (R B) × J, and is negative for electrons. Its mean is a third of its trace. The Hall density is 1/|eR|, from that mean, and counts the carriers only for a single round pocket. ρλ is the resistivity times an equal path, and its mean is that of the mean conductivity. The Hall mobility is the size of the mean R over the mean resistivity, so in an anisotropic metal it mixes directions. It's left out where the anisotropy is extreme, or puts it above the mobility for every choice of axes. The ballistic conductance is per area of the named plane. x lies along a, y in the plane of a and b, and z at right angles to both.", "tests": "Our tests, as shares of a Hall tensor's largest component (or of 0.5e-10 m³/C, if that is more), for assumed scattering: in the main method, finer meshes and sheets moved about 4,000 metals' tensors at 0 K by a median 0.3%, about one in 100 by over 10%, and the worst by 56%. Our own sum over the triangles stands in for the orbits where the usual sheets failed, where ρλ differs over tenfold between directions, or where the tensors at 0 and 295 K lie very far apart. In PBEsol, VASP with BoltzTraP2 repeated 131 cells of up to 8 atoms within a median 2.5% for equal paths and 5% for equal times, though a tenth were over about 20% off, and the worst 73%. The finer settings moved the mean transverse magnetoresistance at 100 T nm by a median 0.3% of itself and up to 20%, where it's over 0.001%. HSE06's k-mesh is twice as coarse as the others', and neither it nor the phonons' meshes were tested.", "lab_check": "Our Hall coefficients missed their lab check, which was fixed beforehand for equal paths. In 15 nonmagnetic compounds at room temperature, two of them silicides and none an aluminide, the main method's differed from the measured ones by a median 59%, with one sign wrong, and 5 of 14 elements' signs were wrong too. For equal times the compounds' differed by 57%, with no sign wrong. With the phonons' own scattering they differed by 39%, with no sign wrong, in the 14 that gave a value. Most of the measurements are of films or were read off figures, and three doubtful ones were left out. Other studies of three of our worst misses, which we looked for only afterwards, differ from those used by up to tenfold and lie nearer to ours, so these figures may overstate our errors up to twofold.", "series": ["Crystals in P6/mmm with 2 B, 2+6 Ni and 1+1 X in the primitive cell: Hall coefficients"], "doubts": ["Some of these results are doubtful; see the notes after them."], "with_the_phonons'_scattering": "Its phonons weren't calculated, so its stability is unchecked too.", "Hall_coefficient_at_295_K_for_assumed_scattering_1e-10_m3_C": {"r²SCAN": {"equal_mean_free_paths": {"field along a": 1.75, "field along c": 5.41, "mean": 2.97}, "equal_relaxation_times": {"field along a": 2.5, "field along c": 8.18, "mean": 4.4}}, "PBEsol": {"equal_mean_free_paths": {"field along a": 1.67, "field along c": 5.94, "mean": 3.09}, "equal_relaxation_times": {"field along a": 2.27, "field along c": 8.31, "mean": 4.28}}, "LAK": {"equal_mean_free_paths": {"field along a": 1.93, "field along c": 4.75, "mean": 2.87}, "equal_relaxation_times": {"field along a": 2.73, "field along c": 7.38, "mean": 4.28}}, "HSE06": {"equal_mean_free_paths": {"field along a": 2.77, "field along c": 6.7, "mean": 4.08}, "equal_relaxation_times": {"field along a": 3.28, "field along c": 8.19, "mean": 4.91}}, "r²SCAN with spin–orbit coupling": {"equal_mean_free_paths": {"field along a": 1.66, "field along c": 4.98, "mean": 2.77}, "equal_relaxation_times": {"field along a": 2.34, "field along c": 7.62, "mean": 4.1}}}, "its_mean_for_equal_paths": {"sign": "All 5 methods with a value have it positive, though they share that assumption.", "range_across_methods_1e-10_m3_C": 1.31, "as_percent_of_their_mean_size": 42.0}, "from_that_mean": {"r²SCAN": {"sign": "as of holes", "Hall_density_1e22_per_cm3": 2.1, "Hall_density_per_atom": 0.27, "Hall_mobility_for_each_nm_of_path_cm2_V_s": 1.77}, "PBEsol": {"sign": "as of holes", "Hall_density_1e22_per_cm3": 2.02, "Hall_density_per_atom": 0.26, "Hall_mobility_for_each_nm_of_path_cm2_V_s": 1.86}, "LAK": {"sign": "as of holes", "Hall_density_1e22_per_cm3": 2.17, "Hall_density_per_atom": 0.28, "Hall_mobility_for_each_nm_of_path_cm2_V_s": 1.71}, "HSE06": {"sign": "as of holes", "Hall_density_1e22_per_cm3": 1.53, "Hall_density_per_atom": 0.197, "Hall_mobility_for_each_nm_of_path_cm2_V_s": 2.25}, "r²SCAN with spin–orbit coupling": {"sign": "as of holes", "Hall_density_1e22_per_cm3": 2.26, "Hall_density_per_atom": 0.29, "Hall_mobility_for_each_nm_of_path_cm2_V_s": 1.65}}, "by_band_in_r²SCAN_for_equal_paths": {"about": "The bands near the Fermi level, upwards in energy, but for those with next to no part. Two that a screw axis sticks together on a face of the zone count as one.", "bands": [{"percent_of_the_conductivity": 0.1, "part_of_the_mean_Hall_coefficient_1e-10_m3_C": 0.146}, {"percent_of_the_conductivity": 55.2, "part_of_the_mean_Hall_coefficient_1e-10_m3_C": 3.34}, {"percent_of_the_conductivity": 43.4, "part_of_the_mean_Hall_coefficient_1e-10_m3_C": 0.739}, {"percent_of_the_conductivity": 0.7, "part_of_the_mean_Hall_coefficient_1e-10_m3_C": -0.831}, {"percent_of_the_conductivity": 0.5, "part_of_the_mean_Hall_coefficient_1e-10_m3_C": -0.416}]}, "magnetoresistance": {"about": "The rise of the resistivity in a field, in % and to no finer than 0.001, for equal paths. It depends only on the field times the path. A mean is over fields and currents along x, y and z. These values have no lab check.", "transverse_mean": {"r²SCAN": {"100 T nm": 2.2, "1000 T nm": 52.0}, "PBEsol": {"100 T nm": 2.3, "1000 T nm": 54.0}, "LAK": {"100 T nm": 2.2, "1000 T nm": 50.0}, "HSE06": {"100 T nm": 2.4, "1000 T nm": 52.0}, "r²SCAN with spin–orbit coupling": {"100 T nm": 2.1, "1000 T nm": 52.0}}, "longitudinal_mean": {"r²SCAN": {"100 T nm": 1.3, "1000 T nm": 31.0}, "PBEsol": {"100 T nm": 1.3, "1000 T nm": 31.0}, "LAK": {"100 T nm": 1.2, "1000 T nm": 31.0}, "HSE06": {"100 T nm": 1.3, "1000 T nm": 30.0}, "r²SCAN with spin–orbit coupling": {"100 T nm": 1.2, "1000 T nm": 30.0}}, "in_r²SCAN_at_100_T_nm": {"field along x": {"current along x": 1.8, "current along y": 3.4, "current along z": 0.48}, "field along y": {"current along x": 3.5, "current along y": 1.7, "current along z": 0.48}, "field along z": {"current along x": 2.7, "current along y": 2.7, "current along z": 0.28}}}, "Fermi_surface": {"r²SCAN": {"rho_lambda_1e-16_ohm_m2": {"along a": 30.5, "along c": 8.83, "mean": 16.8}, "mean_speed_1e5_m_s": 3.88, "ballistic_conductance_1e15_S_m2": {"(0001)": 0.659, "(10-10)": 0.299, "(11-20)": 0.3, "(10-11)": 0.447}}, "PBEsol": {"rho_lambda_1e-16_ohm_m2": {"along a": 29.7, "along c": 8.85, "mean": 16.6}, "mean_speed_1e5_m_s": 3.69, "ballistic_conductance_1e15_S_m2": {"(0001)": 0.659, "(10-10)": 0.305, "(11-20)": 0.305, "(10-11)": 0.451}}, "LAK": {"rho_lambda_1e-16_ohm_m2": {"along a": 30.9, "along c": 8.82, "mean": 16.8}, "mean_speed_1e5_m_s": 3.9, "ballistic_conductance_1e15_S_m2": {"(0001)": 0.658, "(10-10)": 0.296, "(11-20)": 0.296, "(10-11)": 0.445}}, "HSE06": {"rho_lambda_1e-16_ohm_m2": {"along a": 37.2, "along c": 8.97, "mean": 18.2}, "mean_speed_1e5_m_s": 5.45, "ballistic_conductance_1e15_S_m2": {"(0001)": 0.64, "(10-10)": 0.258, "(11-20)": 0.26, "(10-11)": 0.412}}, "r²SCAN with spin–orbit coupling": {"rho_lambda_1e-16_ohm_m2": {"along a": 30.7, "along c": 8.82, "mean": 16.8}, "mean_speed_1e5_m_s": 3.84, "ballistic_conductance_1e15_S_m2": {"(0001)": 0.658, "(10-10)": 0.297, "(11-20)": 0.298, "(10-11)": 0.446}}}, "at_0_K": {"Hall_coefficient_1e-10_m3_C": {"r²SCAN": {"equal_mean_free_paths": {"field along a": 1.83, "field along c": 10.4, "mean": 4.7}, "equal_relaxation_times": {"field along a": 2.32, "field along c": 10.1, "mean": 4.91}}}, "largest_change_of_a_component_with_finer_meshes_and_sheets_in_r²SCAN": {"equal_mean_free_paths": {"1e-10_m3_C": 0.038, "percent_of_the_largest_component": 0.4}, "equal_relaxation_times": {"1e-10_m3_C": 0.035, "percent_of_the_largest_component": 0.3}}}, "copper_calculated_likewise": {"Hall_coefficient_at_295_K_1e-10_m3_C": {"with_the_phonons'_scattering": {"r²SCAN": -0.399, "PBEsol": -0.389, "RPBE": -0.477}, "equal_mean_free_paths": {"r²SCAN": -0.357, "PBEsol": -0.358, "LAK": -0.35, "HSE06": -0.375}, "equal_relaxation_times": {"r²SCAN": -0.452, "PBEsol": -0.453, "LAK": -0.444, "HSE06": -0.472}}, "transverse_magnetoresistance_at_100_T_nm_percent": {"r²SCAN": 0.027, "PBEsol": 0.027, "LAK": 0.027, "HSE06": 0.028}}, "structure_in_r²SCAN": {"conventional_cell": {"lengths_A": [5.0747, 5.0747, 6.929], "angles_deg": [90.0, 90.0, 120.0]}, "primitive_vectors_A": [[5.0747, 0.0, 0.0], [-2.5374, 4.3949, 0.0], [0.0, 0.0, 6.929]], "fractional_sites": [["La", 0.0, 0.0, 0.0], ["La", 0.0, 0.0, 0.5], ["Ni", 0.3333, 0.6667, 0.0], ["Ni", 0.6667, 0.3333, 0.0], ["Ni", 0.5, 0.0, 0.2946], ["Ni", 0.0, 0.5, 0.2946], ["Ni", 0.5, 0.5, 0.2946], ["Ni", 0.0, 0.5, 0.7054], ["Ni", 0.5, 0.0, 0.7054], ["Ni", 0.5, 0.5, 0.7054], ["B", 0.3333, 0.6667, 0.5], ["B", 0.6667, 0.3333, 0.5]]}, "notes_on_the_results": {"doubts": ["In HSE06 the program warned of a possible lower state, with a gap or unpaired spins, though true metals can get that warning too. None was searched for.", "In r²SCAN its ρλ differs 3.5-fold between directions, so a polycrystal's Hall coefficient can lie far from this mean."]}, "run_times": ["r²SCAN relaxation of the crystal, with a search for lower electronic states, in our DFT code (12 atoms): 86 s on 32 vCPUs (AMD EPYC).", "r²SCAN Fermi sheets at 295 K, with their orbits in a magnetic field, in our DFT code, in which at least one calculation stopped for want of memory: 162 s on 16 vCPUs (Intel Xeon).", "r²SCAN Fermi sheets at 295 K, with their orbits in a magnetic field, in our DFT code (12 atoms): 73 s on 16 vCPUs (Intel Xeon).", "r²SCAN Fermi sheets at 0 K, with their orbits in a magnetic field, in our DFT code, 2 runs (12 atoms): 29 to 39 s each on 16 vCPUs (AMD EPYC).", "PBEsol Fermi sheets at 295 K, with their orbits in a magnetic field, in our DFT code, in which at least one calculation stopped for want of memory: 407 s on 16 vCPUs (Intel Xeon).", "PBEsol Fermi sheets at 295 K, with their orbits in a magnetic field, in our DFT code (12 atoms): 35 s on 16 vCPUs (Intel Xeon).", "LAK Fermi sheets at 295 K, with their orbits in a magnetic field, in our DFT code, in which at least one calculation stopped for want of memory: 175 s on 16 vCPUs (AMD EPYC).", "LAK Fermi sheets at 295 K, with their orbits in a magnetic field, in our DFT code (12 atoms): 32 s on 16 vCPUs (Intel Xeon).", "HSE06 Fermi sheets at 295 K, with their orbits in a magnetic field, in our DFT code (12 atoms): 254 s on 16 vCPUs (Intel Xeon).", "r²SCAN with spin–orbit coupling Fermi sheets at 295 K, with their orbits in a magnetic field, in our DFT code, in which at least one calculation stopped for want of memory: 374 s on 16 vCPUs (Intel Xeon).", "r²SCAN with spin–orbit coupling Fermi sheets at 295 K, with their orbits in a magnetic field, in our DFT code (12 atoms): 218 s on 16 vCPUs (Intel Xeon).", "r²SCAN Fermi sheets at 295 K, for the sum over their triangles, in our DFT code (12 atoms): 288 s on 16 vCPUs (AMD EPYC).", "PBEsol Fermi sheets at 295 K, for the sum over their triangles, in our DFT code (12 atoms): 291 s on 16 vCPUs (Intel Xeon).", "LAK Fermi sheets at 295 K, for the sum over their triangles, in our DFT code (12 atoms): 286 s on 16 vCPUs (AMD EPYC).", "r²SCAN with spin–orbit coupling Fermi sheets at 295 K, for the sum over their triangles, in our DFT code (12 atoms): 475 s on 16 vCPUs (AMD EPYC)."]}